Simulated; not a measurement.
{"formula": "Ti2MnNi2Al5", "space_group": "P4/mbm", "property": "Bader charges", "method": {"name": "r²SCAN, with Bader's analysis of the density", "program": "our DFT code", "known_error": "In our tests on over 100 crystals, our DFT code's and VASP's mean charges of an element differed by 0.01 e in the median, and by about 0.3 e at most, in perchlorates, where our DFT code's match a calculation with all the electrons."}, "notes": ["Sites are numbered by element in the order of the structure's list, and are given only where an element's atoms differ by 0.05 e or more.", "A Bader charge is not an oxidation state: in a salt it's usually smaller, and in an alloy it also counts how the atoms share the space.", "Our own script averages the atoms' charges, and gives any maximum of the density on a bond between two like atoms of a non-metal or metalloid to those atoms.", "Electrons between the atoms, as in an electride, count as an atom's unless the density has a maximum there.", "The remaining notes are on the crystal's structure and ground state.", "r²SCAN can give a metal moments that are too large, or that the real one lacks, and can choose the wrong order."], "caution": "The crystal's structure or ground state is in some doubt; see the notes after the results.", "values": {"mean_charges_e": {"Ti": 1.3, "Mn": -0.26, "Ni": -3.09, "Al": 0.77}, "charges_of_unlike_sites_e": {"Al1": 1.42, "Al2": 0.61}, "mean_basin_volumes_Å3": {"Ti": 11.3, "Mn": 16.4, "Ni": 23.2, "Al": 11.6}}, "structure": {"cell": {"a": 8.658, "c": 3.829}, "sites": [["Ti", "4g", 0.1795, 0.6795, 0], ["Mn", "2a", 0, 0, 0], ["Ni", "4g", 0.3829, 0.8829, 0], ["Al", "2c", 0, 0.5, 0.5], ["Al", "8j", 0.0647, 0.2081, 0.5]], "relaxed_in": "r²SCAN", "starting_structure": "a calculated one from the Alexandria database"}, "ground_state": {"method": "r²SCAN", "program": "our DFT code", "energy_above_hull_meV_per_atom": 76, "magnetic_order": "antiferromagnetic", "kind_of_order_is_decided_in_this_method": false}, "notes_on_the_results": {"notes": ["The remaining notes are on the crystal's structure and ground state.", "The magnetic order is undecided, since the lowest states are too close to rank with confidence."]}, "run_times": {"this_property": ["Our DFT code, r²SCAN single point with Bader charges (20 atoms, 320 k-points, spin-polarised): 83 s on 16 vCPUs (Intel Xeon)."]}}